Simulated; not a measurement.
{"series": "Scattering at the faces of Cu (fcc), with one adsorbed Cl in the cell", "what_changes": "the face", "about": "These values are gathered from the members' own records, and the series may have further members that aren't given here. A pair of members is compared in the methods that have both. The methods disagree on it if two put it in opposite orders, each by more than any stated margin, and it's otherwise too close to tell if one is within that margin. Signs are counted likewise. A percentage is null where the mean size is within the margin. Agreement between methods doesn't show that they're right.", "quantities": [{"quantity": "the defect's cross-section, in Å²", "methods_and_checks": ["Plane-wave PAW DFT in the DFT code gave the probabilities with which the face reflects each Bloch state at the Fermi level of a half-infinite crystal into each other one. Boltzmann's equation then gave what that costs a current along the face, with the crystal's own band velocities and one mean free path for all states. Nothing is fitted. Structures were relaxed in r²SCAN (with rVV10 under a sheet), in cells about 1 nm wide, but for steps and ordered layers. A learned potential first relaxed any defects and roughness, and annealed or melted any cover that was laid at random, which may have ordered. All methods share those structures. Faces and their endings were chosen by their geometry, and not by their energies. drift_lost is 0 for a face that keeps every electron's velocity along it, and 1 for a diffuse one, and it passes 1 where electrons are turned back. One minus it is the specularity that gives a thick film the same resistivity under Fuchs' boundary condition on this crystal's own Fermi surface. That isn't the one that the free-electron formula would fit, nor the share that keeps its wavevector. The added resistivity times the thickness is for one such face on a film that is much thicker than the mean free path, and doesn't depend on that path. Both are means over the current's directions in the face, unless one is named. A point defect's cross-section is the rise in drift_lost over the flat bare face's, times the area for each defect. The atoms are frozen. Left out are roughness on scales beyond the cell, any conduction by surface states or by a covering layer itself, collisions while an electron lingers at the face, and a thin film's own quantised bands. This method missed its lab check. The main method differed from 14 measured rises in resistivity of thin single-crystal films, of 6 elemental metals, by a factor of 1.8 on average (all too low), with a guessed roughness or cover and the other face diffuse. In the one magnet it was over fourfold too low. It differed from 12 measured effects of covering or roughening a face by a factor of 2.0 on average, and on differences between one metal's covers did hardly better than predicting none. Nearly all of those measurements are from one laboratory. No compound has a firm check. Earlier calculations of scattering at faces missed too. For adsorbates in eight small cells, a cutoff of 570 eV, a thicker slab and a denser self-consistent mesh each moved drift_lost by at most 1.5%, four times the summed k-points by at most 3% (but one bare face's by 7%), and a deeper and finer relaxation by at most 6%. Cells 1.5 times as wide moved it by at most 3% for four rough faces and by +13% for an oxidised one, and raised four lone adsorbates' cross-sections by 0 to 23%. A smearing of 0.2 eV can itself change a face's reflections. Quantum wave packets, in tight-binding models fitted to DFT, were run on wide unrelaxed films 4 to 10 nm thick, with a lifetime of 15 fs. Their rise over the bulk's resistivity was the following multiple of this model's for the same finite film: 1.07 to 1.4 for rough Cu(111) and Cu(100), 1.4 to 1.6 for rough Rh(111), 1.6 to 2.4 for rough Mo(100), 0.8 to 0.9 for flat Cu(111), 1.2 to 1.3 for flat Rh(111), and 1.6 to 1.9 for flat Mo(100). On flat Cu(100) they gave a rise of 2 to 4%, where this model gives under 0.5%."], "members": [{"member": "Cu(111)", "note": "It has one in each 89 Å².", "r²SCAN": 11.5, "PBEsol": 11.8, "LAK": 11.6}, {"member": "Cu(100)", "note": "It has one in each 102 Å².", "r²SCAN": 18.0, "PBEsol": 18.0, "LAK": 18.2}, {"member": "Cu(110)", "note": "It has one in each 108 Å².", "r²SCAN": 8.7, "PBEsol": 8.7, "LAK": 8.8}], "agreement": {"margin": 1.5, "all methods": {"on_each_member's_sign": {"agree": 3, "disagree": 0}, "on_each_pair's_order": {"agree": 3, "disagree": 0}}, "PBEsol against r²SCAN": {"on_each_member's_sign": {"agree": 3, "disagree": 0}, "on_each_pair's_order": {"agree": 3, "disagree": 0}, "mean_difference": 0.1, "mean_absolute_difference_as_percent_of_the_mean_size": 0.8, "mean_absolute_difference_in_changes_between_members_as_percent_of_their_mean_size": 3.2}, "LAK against r²SCAN": {"on_each_member's_sign": {"agree": 3, "disagree": 0}, "on_each_pair's_order": {"agree": 3, "disagree": 0}, "mean_difference": 0.133, "mean_absolute_difference_as_percent_of_the_mean_size": 1.0, "mean_absolute_difference_in_changes_between_members_as_percent_of_their_mean_size": 1.1}}}, {"quantity": "the rise in resistivity times thickness for one defect on each nm², in µΩ cm nm", "methods_and_checks": ["Plane-wave PAW DFT in the DFT code gave the probabilities with which the face reflects each Bloch state at the Fermi level of a half-infinite crystal into each other one. Boltzmann's equation then gave what that costs a current along the face, with the crystal's own band velocities and one mean free path for all states. Nothing is fitted. Structures were relaxed in r²SCAN (with rVV10 under a sheet), in cells about 1 nm wide, but for steps and ordered layers. A learned potential first relaxed any defects and roughness, and annealed or melted any cover that was laid at random, which may have ordered. All methods share those structures. Faces and their endings were chosen by their geometry, and not by their energies. drift_lost is 0 for a face that keeps every electron's velocity along it, and 1 for a diffuse one, and it passes 1 where electrons are turned back. One minus it is the specularity that gives a thick film the same resistivity under Fuchs' boundary condition on this crystal's own Fermi surface. That isn't the one that the free-electron formula would fit, nor the share that keeps its wavevector. The added resistivity times the thickness is for one such face on a film that is much thicker than the mean free path, and doesn't depend on that path. Both are means over the current's directions in the face, unless one is named. A point defect's cross-section is the rise in drift_lost over the flat bare face's, times the area for each defect. The atoms are frozen. Left out are roughness on scales beyond the cell, any conduction by surface states or by a covering layer itself, collisions while an electron lingers at the face, and a thin film's own quantised bands. This method missed its lab check. The main method differed from 14 measured rises in resistivity of thin single-crystal films, of 6 elemental metals, by a factor of 1.8 on average (all too low), with a guessed roughness or cover and the other face diffuse. In the one magnet it was over fourfold too low. It differed from 12 measured effects of covering or roughening a face by a factor of 2.0 on average, and on differences between one metal's covers did hardly better than predicting none. Nearly all of those measurements are from one laboratory. No compound has a firm check. Earlier calculations of scattering at faces missed too. For adsorbates in eight small cells, a cutoff of 570 eV, a thicker slab and a denser self-consistent mesh each moved drift_lost by at most 1.5%, four times the summed k-points by at most 3% (but one bare face's by 7%), and a deeper and finer relaxation by at most 6%. Cells 1.5 times as wide moved it by at most 3% for four rough faces and by +13% for an oxidised one, and raised four lone adsorbates' cross-sections by 0 to 23%. A smearing of 0.2 eV can itself change a face's reflections. Quantum wave packets, in tight-binding models fitted to DFT, were run on wide unrelaxed films 4 to 10 nm thick, with a lifetime of 15 fs. Their rise over the bulk's resistivity was the following multiple of this model's for the same finite film: 1.07 to 1.4 for rough Cu(111) and Cu(100), 1.4 to 1.6 for rough Rh(111), 1.6 to 2.4 for rough Mo(100), 0.8 to 0.9 for flat Cu(111), 1.2 to 1.3 for flat Rh(111), and 1.6 to 1.9 for flat Mo(100). On flat Cu(100) they gave a rise of 2 to 4%, where this model gives under 0.5%."], "members": [{"member": "Cu(111)", "note": "It has one in each 89 Å².", "r²SCAN": 1.34, "PBEsol": 1.36, "LAK": 1.36}, {"member": "Cu(100)", "note": "It has one in each 102 Å².", "r²SCAN": 2.05, "PBEsol": 2.07, "LAK": 2.08}, {"member": "Cu(110)", "note": "It has one in each 108 Å².", "r²SCAN": 1.14, "PBEsol": 1.14, "LAK": 1.16}], "agreement": {"margin": 0.2, "all methods": {"on_each_member's_sign": {"agree": 3, "disagree": 0}, "on_each_pair's_order": {"agree": 2, "disagree": 0, "too_close_to_tell": 1}}, "PBEsol against r²SCAN": {"on_each_member's_sign": {"agree": 3, "disagree": 0}, "on_each_pair's_order": {"agree": 2, "disagree": 0, "too_close_to_tell": 1}, "mean_difference": 0.0133, "mean_absolute_difference_as_percent_of_the_mean_size": 0.9, "mean_absolute_difference_in_changes_between_members_as_percent_of_their_mean_size": 2.2}, "LAK against r²SCAN": {"on_each_member's_sign": {"agree": 3, "disagree": 0}, "on_each_pair's_order": {"agree": 2, "disagree": 0, "too_close_to_tell": 1}, "mean_difference": 0.0233, "mean_absolute_difference_as_percent_of_the_mean_size": 1.5, "mean_absolute_difference_in_changes_between_members_as_percent_of_their_mean_size": 1.1}}}]}